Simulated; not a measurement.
{"formula": "Tm2Ni2Al", "space_group": "Immm", "property": "shifts of the vibrations at Γ with pressure", "method": {"name": "harmonic modes at Γ, from force constants by perturbation theory in r²SCAN, in cells with 2% less and more volume, with the shape and atoms relaxed", "program": "Our DFT code, with our own scripts for the modes and their slopes", "known_error": "In our only test on a metal, Sb, the slope was nearly twice the measured one, while in 14 insulators without moments, half of 62 measured slopes, all under 10 cm⁻¹ per GPa, were met within 0.4."}, "notes": ["A Grüneisen parameter is −d ln ν/d ln V, and a slope is that times the frequency over the bulk modulus, both at zero pressure and 0 K.", "In our tests, two codes' Grüneisen parameters differed by up to 0.15 for lines above 170 cm⁻¹, and mostly by up to 0.4 for those from 90 to 150, and none under 90 was compared. For a line near 90 cm⁻¹ that pressure softens fast, they were −5.9 and −4.4.", "In our tests on 20 non-magnetic metals in r²SCAN, 1.5 times the k-points along each axis changed the highest line's Grüneisen parameter by 3% or less in 18, and by 10 and 14% in the other two.", "The k-points can move a metal's low modes far: in our tests a denser mesh raised one by half in one metal, and made a large imaginary one real in another.", "Our tests of these vibrations against measurement had no crystal with a partly filled 4f shell in the core.", "The remaining notes are on the crystal's structure and ground state.", "Tm is calculated as trivalent, with its 4f electrons held in the core, so their moment and levels are left out. Its PAW file is pslibrary's, regenerated with an added f projector that was set by agreement with VASP."], "caution": "Some of these results are doubtful; see the notes after them.", "structure": {"cell": {"a": 4.124, "b": 5.306, "c": 8.128}, "sites": [["Tm", "4i", 0, 0, 0.2976], ["Ni", "4g", 0, 0.267, 0], ["Al", "2b", 0, 0.5, 0.5]], "relaxed_in": "r²SCAN", "starting_structure": "a calculated one from the Materials Project"}, "values": {"highest_mode_slope_cm-1_per_GPa": 5.4, "highest_mode_gruneisen_parameter": 1.77, "least_gruneisen_parameter_of_modes_from_50_cm-1": 1.2, "modes": [{"frequency_cm-1": 107, "symmetry": "Ag", "allowed_in": "Raman", "gruneisen_parameter": 1.6, "slope_cm-1_per_GPa": 1.6, "kinetic_energy_and_motion": "Tm 93%"}, {"frequency_cm-1": 113, "symmetry": "B2g", "allowed_in": "Raman", "gruneisen_parameter": 1.3, "slope_cm-1_per_GPa": 1.4, "kinetic_energy_and_motion": "Tm 100%"}, {"frequency_cm-1": 119, "symmetry": "B2u", "allowed_in": "infrared", "gruneisen_parameter": 1.6, "slope_cm-1_per_GPa": 1.8, "kinetic_energy_and_motion": "Ni 72%, Tm 27%"}, {"frequency_cm-1": 126, "symmetry": "B3g", "allowed_in": "Raman", "gruneisen_parameter": 1.2, "slope_cm-1_per_GPa": 1.4, "kinetic_energy_and_motion": "Tm 99%"}, {"frequency_cm-1": 127, "symmetry": "B1u", "allowed_in": "infrared", "gruneisen_parameter": 2.6, "slope_cm-1_per_GPa": 3.1, "kinetic_energy_and_motion": "Ni 75%, Tm 25%"}, {"frequency_cm-1": 127, "symmetry": "B3u", "allowed_in": "infrared", "gruneisen_parameter": 1.8, "slope_cm-1_per_GPa": 2.2, "kinetic_energy_and_motion": "Ni 65%, Tm 29%"}, {"frequency_cm-1": 156, "symmetry": "B1g", "allowed_in": "Raman", "gruneisen_parameter": 1.9, "slope_cm-1_per_GPa": 2.9, "kinetic_energy_and_motion": "Ni 100%"}, {"frequency_cm-1": 162, "symmetry": "B3g", "allowed_in": "Raman", "gruneisen_parameter": 1.3, "slope_cm-1_per_GPa": 2.0, "kinetic_energy_and_motion": "Ni 99%"}, {"frequency_cm-1": 187, "symmetry": "Ag", "allowed_in": "Raman", "gruneisen_parameter": 2.69, "slope_cm-1_per_GPa": 4.9, "kinetic_energy_and_motion": "Ni 93%"}, {"frequency_cm-1": 229, "symmetry": "B1u", "allowed_in": "infrared", "gruneisen_parameter": 1.25, "slope_cm-1_per_GPa": 2.8, "kinetic_energy_and_motion": "Al 94%"}, {"frequency_cm-1": 289, "symmetry": "B2u", "allowed_in": "infrared", "gruneisen_parameter": 1.63, "slope_cm-1_per_GPa": 4.5, "kinetic_energy_and_motion": "Al 94%"}, {"frequency_cm-1": 315, "symmetry": "B3u", "allowed_in": "infrared", "gruneisen_parameter": 1.77, "slope_cm-1_per_GPa": 5.4, "kinetic_energy_and_motion": "Al 88%"}], "bulk_modulus_GPa": 104, "percent_change_of_axes_for_1_percent_of_volume": {"a": 0.25, "b": 0.34, "c": 0.4}}, "ground_state": {"method": "r²SCAN", "program": "our DFT code", "energy_above_hull_meV_per_atom": 0, "magnetic_order_without_4f_moments": "none"}, "notes_on_the_results": {"notes": ["If it's really a metal, free electrons largely hide the infrared lines.", "A separate calculation of its harmonic spectrum, by frozen waves, found no imaginary mode at its own wavevectors."]}, "run_times": {"this_property": ["Our DFT code, r²SCAN relaxation in a fixed cell, 6 runs (5 atoms, 1,152 k-points): from 11 s to 31 s (both of those: 3 steps) on 16 vCPUs (Intel Xeon), summing to 95 s.", "Our DFT code, r²SCAN DFPT Γ-point phonons with their ground state, 3 runs (5 atoms, 1,152 k-points): 6.2 to 9.8 min each on 16 vCPUs (Intel Xeon), summing to 22 min.", "Together these used 6.4 vCPU-hours."]}}